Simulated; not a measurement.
{"formula": "Na3NpCl6", "space_group": "R-3", "property": "band gap", "method": {"name": "HSE06, without phonons or spin–orbit coupling", "program": "dft", "known_error": "We have no test on such magnets, and in our tests on four magnetic dioxides of actinides HSE06 missed the measured gap by 0.3 eV on average."}, "notes": ["Spin–orbit coupling, which is left out, splits a partly filled f shell, and may change this gap markedly.", "Coordinates of k are in the reciprocal axes of the conventional cell.", "The remaining notes are on the crystal's structure and ground state.", "A partly filled 5f shell has several states in r²SCAN, and a calculation can end in one that is up to 0.1 eV per atom above the lowest, with another gap and another ranking of the magnetic orders.", "The ground state's moments on neptunium are the spins alone, without the orbital moments that spin–orbit coupling brings. The real moments on neptunium, and their order, may be quite different, or they may vanish.", "r²SCAN puts the filled 5f levels of neptunium too high and the empty ones too low, so the real gap may be much wider than r²SCAN's, as it was by 1.5 to 2 eV in our tests of three dioxides.", "r²SCAN+rVV10 can choose the wrong magnetic order, or give one to a crystal that really has none."], "caution": "The crystal's structure or ground state is in some doubt; see the notes after the results.", "values": {"band_gap_eV": 3.85, "gap_type": "direct", "valence_top_at": "Γ", "conduction_bottom_at": "Γ", "least_direct_gap_eV": 3.85, "band_gap_with_spin_orbit_eV": null}, "structure": {"cell": {"a": 6.903, "c": 19.659}, "sites": [["Na", "3a", 0, 0, 0], ["Na", "6c", 0, 0, 0.3107], ["Np", "3b", 0, 0, 0.5], ["Cl", "18f", 0.0178, 0.3162, 0.5886]], "relaxed_in": "r²SCAN+rVV10", "starting_structure": "a calculated one from the Alexandria database"}, "ground_state": {"method": "r²SCAN+rVV10", "program": "dft", "energy_above_hull_meV_per_atom": 60, "band_gap_eV": 1.92, "band_gap_with_spin_orbit_eV": 1.88, "magnetic_order": "ferromagnetic", "kind_of_order_is_decided_in_this_method": false}, "notes_on_the_results": {"notes": ["Both edges belong to the majority spin.", "The conduction bands are as low at the zone-boundary point k = (0.5, 0, 0.5), to within 0.01 eV.", "HSE06 with spin–orbit coupling isn't set up here for magnets. The change that the coupling makes in r²SCAN+rVV10 would leave a gap of 3.81 eV, but what it does to this partly filled shell there needn't hold in HSE06.", "The remaining notes are on the crystal's structure and ground state.", "The magnetic order is undecided, since the lowest states are too close to rank with confidence."]}, "run_times": {"this_property": ["HSE06 single point with band energies, 2 runs (10 atoms, 3×3×3 k-mesh, bands at 3 k-points, spin-polarised): 2.1 to 2.8 min each on 16 vCPUs (Intel Xeon).", "PBEsol+U single point, 2 runs (10 atoms, 16 k-points, spin-polarised): 9 to 36 s each on 4 vCPUs (Intel Xeon).", "PBEsol+U search for the lowest filling of the orbitals (10 atoms, 16 k-points, spin-polarised, light settings): 24 s on 4 vCPUs (Intel Xeon).", "Together these used 83 vCPU-minutes."]}}